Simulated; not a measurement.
{"formula": "Ag2Bi2PdO6", "space_group": "C2/m", "property": "band gap under pressure", "method": {"name": "r²SCAN, from cells of slightly less and more volume with the shape and atoms relaxed, at 0 K", "program": "dft", "known_error": "In our tests of r²SCAN on nine mostly stiff crystals without moments, the gap's dE/d ln V was on average 1.0 eV from the measured one and its dE/dP 7 meV per GPa, though a soft crystal's error per GPa can be many times that."}, "notes": ["The slopes leave out spin–orbit coupling, which can change them.", "The remaining notes are on the crystal's structure and ground state.", "r²SCAN puts Cu's and Ag's filled d levels too high, so such a compound's gap is typically 0.8 to 1.5 eV too narrow, and can close."], "caution": "Some of these results are doubtful; see the notes after them.", "values": {"gap_slope_with_pressure_meV_per_GPa": -20.4, "gap_slope_with_log_volume_eV": 0.68, "least_direct_gap_slope_with_log_volume_eV": -0.07, "hydrostatic_bulk_modulus_GPa": 33.2}, "structure": {"cell": {"a": 5.729, "b": 10.833, "c": 6.19, "beta": 94.27}, "sites": [["Ag", "4g", 0, 0.1335, 0], ["Bi", "4h", 0, 0.3434, 0.5], ["Pd", "2c", 0, 0, 0.5], ["O", "4i", 0.3211, 0, 0.6614], ["O", "8j", 0.1304, 0.136, 0.3197]], "relaxed_in": "r²SCAN", "starting_structure": "a calculated one from the Alexandria database"}, "ground_state": {"method": "r²SCAN", "program": "dft", "energy_above_hull_meV_per_atom": 140, "band_gap_eV": 0.57, "band_gap_with_spin_orbit_eV": 0.53, "magnetic_order": "none"}, "notes_on_the_results": {"notes": ["With 2% less and more volume (steps of 0.02 in ln V), and the shape and atoms relaxed, the pressure changes by +0.61 and −0.71 GPa, which is a bulk modulus of 33.2 GPa. Each 1% of volume changes a by 0.04%, b by 0.34% and c by 0.77%, and the angles too.", "The r²SCAN gap changes by −14 meV when squeezed and by +13 meV when stretched, so dE/d ln V is 0.68 eV and dE/dP is −20.4 meV per GPa.", "The least direct gap changes by +3 meV when squeezed and by 0 meV when stretched, so its dE/d ln V is −0.07 eV and its dE/dP is 2.3 meV per GPa. The two sides differ, so that slope is rough.", "A small strain leads to a lower energy, so the structure may be unstable, and these results are for it with its symmetry kept.", "A slope of under 1 eV in the volume is within the method's error, so even its sign is unsure."]}, "run_times": {"this_property": ["r²SCAN relaxation in a fixed cell, 9 runs (11 atoms, 240 k-points): from 12 s (1 step) to 24 s (5 steps) on 16 vCPUs (AMD EPYC), summing to 2.7 min.", "r²SCAN single point with band energies, 3 runs (11 atoms, bands at 78 k-points): from 6 s (108 k-points) to 8 s (120 k-points) on 16 vCPUs (AMD EPYC), summing to 22 s.", "Together these used 49 vCPU-minutes."]}}